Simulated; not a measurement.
{"formula": "NbO(AsO4)", "space_group": "P4/n", "property": "relaxed structure and formation energy", "method": {"name": "r²SCAN", "program": "dft", "known_error": "On oxides and halides in our tests, it missed measured formation enthalpies by 0.07 eV per atom and volumes by 1% on average. Its competing phases and elements may have used one too. Put on one zero, their energies agreed within 0.13 meV per atom in nine of ten, but about one magnetic run in fifty ended in another state."}, "notes": ["A learned potential took the relaxation's first steps, and DFT finished it. No distortion of lower symmetry was looked for, except any that an order of spins or orbitals brings, so the crystal may be unstable against one.", "The hull is built from a list of measured and predicted phases of these elements, in the same method. Most of those were relaxed by a learned potential and then loosely by DFT, which in a few left the potential's cell as it was.", "In our tests the cohesive energies of 22 transition metals missed by 0.4 eV per atom on average, and a compound carries its elements' errors in proportion.", "A label such as O1 counts that element's sites, in the structure's order.", "The formation energy is relative to bcc Nb, black As (not its usual form) and O₂ molecules.", "In a wide-gap oxide of Ti, V, Nb, Ta, Mo or W, the gap in r²SCAN is typically 0 to 15% below the measured edge of absorption, by our tests."], "values": {"formation_energy_eV_per_atom": -2.112, "energy_above_hull_meV_per_atom": 0, "cohesive_energy_eV_per_atom": 5.47, "band_gap_eV": 3.66, "gap_is_direct": false, "least_direct_gap_eV": 3.88, "density_g_per_cm3": 4.67, "volume_Å3_per_atom": 12.59, "magnetic_order": "none", "dimensions_of_bonding": 3, "is_polar": false, "nearest_neighbours_Å": {"As–O": 1.68, "Nb–O": 1.77}, "neighbours": {"Nb": "6 O (1 at 1.77, 4 at 1.99 and 1 at 2.32 Å) [NbO₆ octahedron, uneven bonds, angles 83 to 97°]", "As": "4 O at 1.68 Å [AsO₄ tetrahedron]", "O1": "2 Nb at 1.77 and 2.32 Å (180° apart)", "O2": "1 As at 1.68 Å and 1 Nb at 1.99 Å (As–O–Nb 145°)"}, "lowest_mixture_of_other_formulas": [{"formula": "Nb9O21(AsO4)", "space_group": "C2", "share_of_atoms": 0.556, "formation_energy_eV_per_atom": -2.746, "structure_is_from": "the Materials Project"}, {"formula": "As2O5", "space_group": "P2_12_12_1", "share_of_atoms": 0.444, "formation_energy_eV_per_atom": -1.209, "structure_is_from": "the Materials Project"}], "energy_above_that_mixture_meV_per_atom": -49}, "structure": {"origin_choice": 2, "cell": {"a": 6.569, "c": 4.083}, "sites": [["Nb", "2c", 0.25, 0.25, 0.2932], ["As", "2a", 0.25, 0.75, 0], ["O", "2c", 0.25, 0.25, 0.7257], ["O", "8g", 0.0464, 0.6974, 0.7675]], "relaxed_in": "r²SCAN", "before_relaxation": {"source": "a calculated one, made by putting other elements into a structure from the Materials Project or the Crystallography Open Database and relaxing it with the learned potential PET-OMat", "space_group": "P4/n", "origin_choice": 2, "cell": {"a": 6.717, "c": 4.152}, "sites": [["Nb", "2c", 0.25, 0.25, 0.2871], ["As", "2a", 0.25, 0.75, 0], ["O", "2c", 0.25, 0.25, 0.7199], ["O", "8g", 0.0455, 0.7029, 0.7675]]}}, "notes_on_the_results": {"notes": ["Through its 6 O, Nb shares corners with 2 Nb (Nb–O–Nb 180°) and 4 As. Through its 4 O, As shares corners with 4 Nb.", "The strongest bonds, judged by their lengths, form a three-dimensional network, which would be layers without the Nb–O bonds of 2.32 Å or more.", "Another structure of this formula, one built by analogy with a form of NbPO₅, in space group Pna2_1, lies 6 meV per atom above the crystal.", "The relaxed crystal is itself among the listed phases, one from OQMD.", "No moments survive from a start with parallel spins.", "The band gap is indirect, from a point near k = (0.46, 0.07, 0.5) to Γ. The least direct gap lies at a point near k = (0, 0, 0.44). Here k is in the reciprocal axes of the conventional cell."]}, "run_times": {"relaxation_and_ground_state": ["r²SCAN single point, 2 runs (14 atoms): 5 s (48 k-points, spin-polarised) and 7 s (216 k-points) on 4 vCPUs (AMD EPYC).", "r²SCAN relaxation (14 atoms, 48 k-points, 7 steps): 9 s on 4 vCPUs (AMD EPYC).", "r²SCAN single point with band energies, 3 runs (14 atoms, 48 k-points): from 5 s (bands at 21 k-points) to 7 s (bands at 70 k-points) on 4 vCPUs (AMD EPYC), summing to 17 s.", "Together these used 2.5 vCPU-minutes."]}}